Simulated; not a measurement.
{"formula": "Mn(H2PO4)2·2H2O", "space_group": "P2_1/c", "property": "orbital make-up of the electronic states", "method": {"name": "r²SCAN+U+rVV10 (U = 1.7 eV on Mn), with Löwdin's projections of the states", "program": "our DFT code", "known_error": "In our tests on eleven compounds of Cr to Ni, VASP's U, which acts on other orbitals than our DFT code's, gave the d states 1 to 9 points more of the valence edge, in one made the lowest empty state another band's, and moved the d states' centre up by up to 0.4 eV and the anion's p down by up to 0.6 in the five where those were compared, while another choice of orbitals often changes a share by 10 to 60% of itself."}, "notes": ["Our DFT code projects the states on free atoms' orbitals, made orthogonal by Löwdin's method, and our own script averages over energy, so counts and shares are approximate.", "A shell's centre is the mean energy of the middle 80% of its filled states, over all its element's atoms, and its marks are the means around their 10% and 90% points. Its count includes its share of the bonds, so a formally empty shell has one too.", "Energies are from the valence-band top, and states are counted down to −12 eV. A shell may have gaps between its marks, so its centre is a mean and needn't be a level. Weight in a distant band can pull a mark far out, and the centre too.", "The U lowers the filled states of the shell that it acts on and raises the empty ones, so these figures depend on its size.", "The shares of the highest filled and the lowest empty state are means over any states that are degenerate with them. Those within 0.3 eV can differ, since a flatter band nearby can outweigh that state.", "The remaining notes are on the crystal's structure and ground state.", "In our tests on oxides of divalent Mn or Ni, the gap in r²SCAN with a U was mostly too narrow, by up to 1.8 eV.", "r²SCAN+U+rVV10 can choose the wrong magnetic order, or give one to a crystal that really has none."], "caution": "Some of these results are doubtful; see the notes after them.", "structure": {"cell": {"a": 5.261, "b": 10.183, "c": 8.67, "beta": 124.43}, "sites": [["Mn", "2a", 0, 0, 0], ["H", "4e", 0.1205, 0.2235, 0.5096], ["H", "4e", 0.4485, 0.609, 0.0945], ["H", "4e", 0.3962, 0.0458, 0.7194], ["H", "4e", 0.3849, 0.5772, 0.3223], ["P", "4e", 0.0959, 0.7157, 0.8383], ["O", "4e", 0.0232, 0.169, 0.8571], ["O", "4e", 0.1394, 0.17, 0.614], ["O", "4e", 0.1371, 0.6368, 0.3637], ["O", "4e", 0.4076, 0.6424, 0.9741], ["O", "4e", 0.4917, 0.0363, 0.2198]], "relaxed_in": "r²SCAN+U+rVV10 (U = 1.7 eV on Mn)", "starting_structure": "a measured one from the Crystallography Open Database"}, "values": {"filled_shells": {"Mn 3d": {"electrons_per_atom": 5.2, "centre_eV": -1.74, "lower_mark_eV": -4.6, "upper_mark_eV": -0.1}, "H 1s": {"electrons_per_atom": 0.4, "centre_eV": -8.38, "lower_mark_eV": -10.2, "upper_mark_eV": -5.5}, "P 3p": {"electrons_per_atom": 1.1, "centre_eV": -6.61, "lower_mark_eV": -9.0, "upper_mark_eV": -3.6}, "O 2p": {"electrons_per_atom": 5.0, "centre_eV": -4.5, "lower_mark_eV": -8.7, "upper_mark_eV": -2.0}}, "shares_within_0.3_eV_of_the_valence_band_top_percent": {"Mn 3d": 62, "O 2p": 33, "P 3p": 1, "the rest": 5}, "shares_within_0.3_eV_of_the_conduction_band_bottom_percent": {"H 1s": 32, "O 2p": 3, "the rest": 64}, "shares_of_the_highest_filled_state_percent": {"Mn 3d": 59, "O 2p": 36, "P 3p": 1, "the rest": 5}, "shares_of_the_lowest_empty_state_percent": {"H 1s": 33, "O 2p": 1, "the rest": 66}}, "ground_state": {"method": "r²SCAN+U+rVV10", "program": "our DFT code", "energy_above_hull_meV_per_atom": 0, "magnetic_order": "antiferromagnetic"}, "notes_on_the_results": {"notes": ["What a shell has below the lowest energy that is counted, as in the 2s bands of N, O and F, is left out, so its count can be short. That limit may run through a band here, so the marks and centres of H 1s may depend on it.", "The rest of the states lies in shells that aren't named, such as most elements' outer s, or in no orbital, as between the atoms. At the conduction-band bottom it is so large that the named shells are a poor description. Most metals' empty p shells aren't projected on, so their neighbours' counts and shares take in part of that weight."]}, "run_times": {"this_property": ["Our DFT code, r²SCAN+U+rVV10 single point with density of states (42 atoms, 60 k-points, 528-point k-mesh for the density of states, spin-polarised): 3.5 min on 16 vCPUs (AMD EPYC)."]}}